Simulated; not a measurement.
{"film": "amorphous In–Ga–Zn oxide (In:Ga:Zn = 2:1:2)", "defect": "one added H", "series": "Added H atoms in amorphous In–Ga–Zn oxide (In:Ga:Zn = 2:1:2), from site to site", "method": "Plane-wave PAW DFT in our DFT code, at the one k-point (¼, ¼, ¼) and at the film's own fixed lattice. r²SCAN found the structures, with the middle of a smooth cutoff at 330 eV in the searches and then at 540 eV. HSE06, DD-PBE0 and HISS are single points at those structures, at 510 eV. DD-PBE0 has 1/ε∞ = 0.265 of exact exchange, by the film's calculated ε∞, and HISS is a double range-separated hybrid. An even number of electrons was relaxed without spin, and then tested for a lower magnetic state in r²SCAN, but in the hybrids only at saddles with a narrow gap. \"HSE06, relaxed\" is no single point, but has each structure converged again in HSE06. At each charge DFT relaxed starting structures about the site, and for a full shell that stayed there a learned potential proposed more. The lowest form at the site was taken, which needn't be the lowest in the cell. Where hops were searched, it then settled, step by step, into any lower minimum that it reaches with its electrons kept, either over less than 0.2 eV or, if that minimum is no hop away, by a way no higher than its lowest hop. Values are for the settled form unless they say otherwise. H was searched throughout one sphere, of radius 3.5 Å about an O, so its forms lie at different places. At +1 it's a hydroxyl. At −1 it was searched as H⁻ on metal, and separately as a hydroxyl beside two electrons that metals trap within 4.2 Å of the H, and a level takes the lower of those in each method unless it says otherwise. That second search mostly began by drawing two metals together as the O between them made way. It had no learned potential, hops or settling, so how fast its form arises is unknown, and charge 0 wasn't started from it. A hop moves an O or H by over 1.5 Å to another site, or changes what an H is bonded to. It keeps any trapped electrons at every minimum and saddle on its way, and in r²SCAN has a barrier back of at least 0.15 eV. Its barrier is r²SCAN's highest saddle over the start, with no zero-point energy or correction for images. Where it has several, those within 0.1 eV of that one were tested too, and some lower ones, as where its prefactor is large. Its rate adds the waiting time over any of them that lengthens the wait by a quarter or more in some method. An untested one may still be the slowest. A rate is along that one way, and counts no time in any minimum but the start. A hop's end may fall further. A single hop may be undone, so these aren't the activation energies of diffusion. Climbing-image nudged elastic bands (NEBs) ran towards the likeliest neighbouring minima. A saddle was sought at each hump, and any that converged was relaxed down both sides, until saddles, or NEBs with no hump, joined the two ends, or a few rounds had run. The lowest hops found are given, with each sort of end in turn. Rates are from harmonic transition-state theory with quantum modes and no thermal expansion, times Skodje and Truhlar's tunnelling factor for a parabolic barrier. A prefactor is one saddle's rate divided by exp(−barrier/kT), so it includes the zero-point energy, which the barrier leaves out. Every method's rate has r²SCAN's prefactor, in which any other mode within 15 cm⁻¹ of zero counts as 15. The modes are the whole cell's, at the lower cutoff. Structures and charges are r²SCAN's. In, Ga and Zn count as bonded to O within 2.65, 2.35 and 2.5 Å, and to H within 2.45, 2.2 and 2.25. A bond to O is broken or made if it passes that by 0.15 Å on both sides. Coordinates are in Å from the O, the vacant site, the H or the middle of two H.", "film's_making": "The film is modelled by 7 cubic, periodic and stoichiometric cells of 161 atoms, with no surface and no hydrogen of their own. A learned potential cooled each from a melt, at 10 K/ps from 1,900 to 700 K, at no pressure. 1 more of this film's cells was dropped for beginning to crystallise. r²SCAN relaxed the cells to zero pressure, though a cube keeps a shear stress of about 1 GPa, and aged them: it put a vacancy (neutral, and +2) or a proton at each O, or a hydride beside each metal atom, relaxed, undid that and relaxed again, and kept any form that was over 0.04 eV lower with no O–O or metal–metal bond. A wider search can still find lower ones. A sputtered or ALD film isn't made so, and its structure may differ.", "known_errors": "At 34 sites r²SCAN's search was repeated with twice the effort and another seed. Of their 50 lowest barriers, 37 stayed within 0.05 eV. The rest moved by a median of 24%, and three several-fold, mostly as the defect began in another form. At the full cutoff and with opposite finite differences, 12 hops' r²SCAN prefactors moved by 0.08 of a decade (root mean square; 20%), but the harmonic approximation itself wasn't tested. Converged again in cells eight times as large, in r²SCAN at the lower cutoff, 61 barriers moved by 0.10 eV (root mean square; 12% of their mean), and most where the defect rearranges the film widely. Nine more had saddles whose filled level lay over r²SCAN's conduction edge or within 0.3 eV of it, and at least four of those ionised. Even with their electrons kept at the defect, the nine fell by 25% on average (17% in HSE06 at those structures), and two by over 75%. At the same structures, 31 r²SCAN barriers differed in VASP by 0.05 eV (root mean square; 6%). Against the RPA at the same structures, 36 barriers of defects with H were on average 12% lower in r²SCAN, and 7 to 8% in HSE06 and DD-PBE0, while HISS's scattered by 12%. For 24 of bare vacancies, the root mean square difference was 5% in HSE06 and DD-PBE0, 10% in r²SCAN and 14% in HISS. ", "lab_check": "We found no measurement of single hops in a film, or of H⁻'s, so only H⁺'s long-range diffusion was tested. For H⁺ in crystalline In₂O₃, HSE06's diffusivity at 450 °C was 6 times the measured one, within our bar of 30 times, but its activation energy was 44% (0.21 eV) too high, which misses our bar of 25%. In amorphous InGaZnO₄, HSE06's diffusivity (a geometric mean of eight cells) was off from four measured ones by a factor of 12 (from the logarithms' root mean square), within the bar of 30, being about 12 times too low at 100 °C and 19 times too high at 400. Its activation energy was 54% (0.44 eV) over the slope through those four, which misses the bar of 25%, and the other methods' were 46 to 68% over. The search was widened after the first comparison, in which HSE06 had a factor of 14 and 61%. The four are from one study, by way of a later paper's figure, of films rich in H whose ratio we took to be 1:1:1, and don't lie on one line: deuterium's slope up to 200 °C is 0.89 eV, and H's from 300 °C is 1.29. In crystalline ZnO, where we set no bar as measured slopes disagree, HSE06's diffusivity at 300 °C was about 85 times two measured ones, which traps may lower. Models of films' anneals and transistors' drift that were built on like calculations have missed their tests against measurements.", "cell": {"atoms": "In28 Ga14 Zn28 O91", "side_Å": 12.72, "film's_density_g/cm³": 6.03}, "site": "cell 4, site 93, an O that was chosen at random, apart from its cell's others", "charges": [{"charge": "+1", "start": {"hydrogen_is": "a hydroxyl", "hydrogen": [{"nearest_O_Å": 1.008, "next_O_Å": 1.64, "between_those_O_Å": 2.63, "nearest_O's_metals": "In at 2.10 Å (5 O), In at 2.20 Å (6 O)", "Bader_charge_e": 0.63}]}, "search": "29 relaxations at neighbouring places, 60 NEBs and 58 saddles", "hops": [{"hop": "the proton moves to another O", "saddles_on_the_way": 1, "H_moves_Å": [3.28], "film's_change": {"furthest_move": "Zn by 1.11 Å", "move_over_0.5_Å": "2 Zn", "bonds_broken": "1 Zn–O", "bonds_made": "2 Zn–O"}, "saddle": {"its_unstable_mode_moves_most": "H", "hydrogen": [{"nearest_O_Å": 0.973, "next_O_Å": 2.18, "between_those_O_Å": 2.92, "nearest_O's_metals": "Zn at 1.98 Å (4 O), In at 2.14 Å (4 O)", "Bader_charge_e": 0.58}], "atoms_within_3.5_Å_of_the_moving_H_xyz": "H 0.00 0.00 0.00; O 0.43 -0.01 -0.87; O 0.61 -0.81 1.94; Zn 2.14 -0.91 -0.42; O -2.18 -1.28 -0.17; In 0.99 1.98 -1.39; In -0.62 -2.50 -0.78; In -0.83 0.50 2.51; O -2.21 1.38 1.22; Ga -1.85 2.37 -0.21; O -0.17 3.07 -0.15; O 1.48 -2.74 0.04; O -2.00 1.55 -1.87", "imaginary_wavenumber_cm⁻¹": 133}, "end": {"hydrogen_is": "a hydroxyl", "hydrogen": [{"nearest_O_Å": 0.976, "next_O_Å": 2.05, "between_those_O_Å": 2.87, "nearest_O's_metals": "Zn at 1.96 Å (4 O), In at 2.11 Å (4 O)", "Bader_charge_e": 0.6}]}, "end_over_the_start_eV": {"r²SCAN": 0.53, "HSE06": 0.5, "DD-PBE0": 0.49, "HISS": 0.44}, "barrier_eV": {"r²SCAN": 0.8, "HSE06": 0.83, "DD-PBE0": 0.82, "HISS": 0.83, "HSE06, relaxed": 0.85}, "barrier's_range_across_methods": {"eV": 0.04, "percent_of_their_mean": 5}, "zero-point_change_eV": -0.01, "rates": {"100 °C": {"prefactor_THz": 2.2, "log10_of_the_rate_per_second": {"r²SCAN": 1.5, "HSE06": 1.2, "DD-PBE0": 1.2, "HISS": 1.2, "HSE06, relaxed": 0.9}, "range_in_decades": 0.6, "H's_rate_over_D's": 1.0}, "250 °C": {"prefactor_THz": 2.5, "log10_of_the_rate_per_second": {"r²SCAN": 4.6, "HSE06": 4.4, "DD-PBE0": 4.5, "HISS": 4.4, "HSE06, relaxed": 4.2}, "range_in_decades": 0.4, "H's_rate_over_D's": 1.0}, "400 °C": {"prefactor_THz": 2.8, "log10_of_the_rate_per_second": {"r²SCAN": 6.4, "HSE06": 6.3, "DD-PBE0": 6.3, "HISS": 6.2, "HSE06, relaxed": 6.1}, "range_in_decades": 0.3, "H's_rate_over_D's": 1.0}}, "notes": ["At the end, relaxing in HSE06 led to another structure, with a move of 0.7 Å, so that has no value."]}, {"hop": "the proton moves to another O", "saddles_on_the_way": 2, "H_moves_Å": [3.99], "film's_change": {"furthest_move": "Zn by 1.27 Å", "move_over_0.5_Å": "1 Zn, 3 O and 1 In", "bonds_broken": "1 In–O and 1 Zn–O", "bonds_made": "2 In–O and 1 Zn–O"}, "saddle": {"its_unstable_mode_moves_most": "H", "hydrogen": [{"nearest_O_Å": 0.961, "next_O_Å": 2.24, "between_those_O_Å": 2.66, "nearest_O's_metals": "Zn at 1.94 Å (4 O), In at 2.11 Å (5 O)", "Bader_charge_e": 0.56}], "atoms_within_3.5_Å_of_the_moving_H_xyz": "H 0.00 0.00 0.00; O 0.35 0.89 0.12; O 1.29 -1.33 1.27; O -1.00 -0.45 -2.21; In 2.12 0.91 -1.03; Zn -0.37 2.55 -0.59; In -2.16 -1.24 1.06; O -2.90 0.39 0.08; O -1.24 -2.74 -0.06; Zn 2.39 -2.18 -0.17; In -0.56 -2.52 -2.12; In -2.59 0.82 -2.01", "imaginary_wavenumber_cm⁻¹": 432}, "end": {"hydrogen_is": "a hydroxyl", "hydrogen": [{"nearest_O_Å": 1.005, "next_O_Å": 1.58, "between_those_O_Å": 2.53, "nearest_O's_metals": "In at 2.12 Å (6 O), Zn at 2.15 Å (5 O), In at 2.34 Å (6 O)", "Bader_charge_e": 0.63}]}, "end_over_the_start_eV": {"r²SCAN": 0.2, "HSE06": 0.15, "DD-PBE0": 0.15, "HISS": 0.1, "HSE06, relaxed": 0.18}, "barrier_eV": {"r²SCAN": 0.99, "HSE06": 0.87, "DD-PBE0": 0.86, "HISS": 0.79, "HSE06, relaxed": 0.89}, "barrier's_range_across_methods": {"eV": 0.19, "percent_of_their_mean": 22}, "zero-point_change_eV": 0.03, "rates": {"100 °C": {"prefactor_THz": 0.46, "log10_of_the_rate_per_second": {"r²SCAN": -1.6, "HSE06": -0.1, "DD-PBE0": 0.1, "HISS": 1.0, "HSE06, relaxed": -0.4}, "range_in_decades": 2.6, "H's_rate_over_D's": 1.3}, "250 °C": {"prefactor_THz": 0.62, "log10_of_the_rate_per_second": {"r²SCAN": 2.3, "HSE06": 3.4, "DD-PBE0": 3.5, "HISS": 4.2, "HSE06, relaxed": 3.2}, "range_in_decades": 1.9, "H's_rate_over_D's": 1.2}, "400 °C": {"prefactor_THz": 0.74, "log10_of_the_rate_per_second": {"r²SCAN": 4.5, "HSE06": 5.4, "DD-PBE0": 5.5, "HISS": 5.9, "HSE06, relaxed": 5.2}, "range_in_decades": 1.5, "H's_rate_over_D's": 1.2}}}, {"hop": "the proton moves to another O", "saddles_on_the_way": 2, "at_the_highest": "H turns on its O", "H_moves_Å": [3.27], "film's_change": {"furthest_move": "Zn by 2.29 Å", "move_over_0.5_Å": "2 Zn and 3 O", "bonds_broken": "1 In–O and 3 Zn–O", "bonds_made": "3 Zn–O"}, "saddle": {"its_unstable_mode_moves_most": "H", "hydrogen": [{"nearest_O_Å": 0.964, "next_O_Å": 2.2, "between_those_O_Å": 2.73, "nearest_O's_metals": "In at 2.14 Å (5 O), In at 2.23 Å (5 O)", "Bader_charge_e": 0.53}], "atoms_within_3.5_Å_of_the_moving_H_xyz": "H 0.00 0.00 0.00; O 0.54 -0.41 0.69; O -2.15 -0.38 0.23; Zn 0.47 2.07 -0.62; O -0.13 -1.31 -2.08; In -1.04 -1.91 1.16; In -1.75 -0.05 -1.86; In 2.59 -0.46 0.06; O -1.18 1.95 -1.34; O 2.20 1.53 -1.23; O 1.00 2.58 1.18; Zn -2.42 0.90 1.71; O -1.17 0.83 3.14", "imaginary_wavenumber_cm⁻¹": 284}, "end": {"hydrogen_is": "a hydroxyl", "hydrogen": [{"nearest_O_Å": 0.979, "next_O_Å": 2.18, "between_those_O_Å": 3.1, "nearest_O's_metals": "In at 2.11 Å (4 O), In at 2.21 Å (5 O)", "Bader_charge_e": 0.61}]}, "end_over_the_start_eV": {"r²SCAN": 0.42, "HSE06": 0.48, "DD-PBE0": 0.49, "HISS": 0.53, "HSE06, relaxed": 0.48}, "barrier_eV": {"r²SCAN": 1.04, "HSE06": 1.08, "DD-PBE0": 1.08, "HISS": 1.09, "HSE06, relaxed": 1.11}, "barrier's_range_across_methods": {"eV": 0.07, "percent_of_their_mean": 6}, "zero-point_change_eV": -0.01, "rates": {"100 °C": {"prefactor_THz": 1.3, "log10_of_the_rate_per_second": {"r²SCAN": -1.9, "HSE06": -2.4, "DD-PBE0": -2.4, "HISS": -2.7, "HSE06, relaxed": -2.9}, "range_in_decades": 0.9, "H's_rate_over_D's": 1.1}, "250 °C": {"prefactor_THz": 1.5, "log10_of_the_rate_per_second": {"r²SCAN": 2.2, "HSE06": 1.8, "DD-PBE0": 1.8, "HISS": 1.6, "HSE06, relaxed": 1.5}, "range_in_decades": 0.7, "H's_rate_over_D's": 1.1}, "400 °C": {"prefactor_THz": 1.7, "log10_of_the_rate_per_second": {"r²SCAN": 4.4, "HSE06": 4.2, "DD-PBE0": 4.2, "HISS": 4.0, "HSE06, relaxed": 3.9}, "range_in_decades": 0.5, "H's_rate_over_D's": 1.1}}}], "notes": ["It also shifts to and from a neighbouring place, over less than 0.2 eV and with too low a barrier back to count as a hop."]}, {"charge": "−1", "start": {"hydrogen_is": "H on metal", "hydrogen": [{"nearest_O_Å": 2.476, "its_metals": "In at 1.80 Å (4 O), Zn at 1.80 Å (4 O)", "Bader_charge_e": -0.38}]}, "search": "43 relaxations at neighbouring places, 14 NEBs and 20 saddles", "ionising": "It can give electrons to the conduction band, as it becomes a hydroxyl. In r²SCAN the lowest such way found has its top 0.60 eV over the start. That is only an upper bound, and has no rate, since the band lies well over its true edge at this k-point. That way is lower than any hop that was found at this charge, so in r²SCAN it would probably ionise first.", "hops": [{"hop": "H moves among the metals", "saddles_on_the_way": 1, "H_moves_Å": [3.29], "film's_change": {"furthest_move": "Zn by 1.03 Å", "move_over_0.5_Å": "1 Zn, 1 O and 1 Ga", "bonds_broken": "1 In–O, 1 Ga–O and 2 Zn–O", "bonds_made": "1 In–O and 1 Zn–O"}, "saddle": {"its_unstable_mode_moves_most": "H", "hydrogen": [{"nearest_O_Å": 2.467, "its_metals": "In at 2.05 Å (4 O), In at 2.26 Å (5 O)", "Bader_charge_e": -0.49}], "atoms_within_3.5_Å_of_the_moving_H_xyz": "H 0.00 0.00 0.00; In -0.95 -1.33 1.24; Ga 1.75 1.18 -0.64; In -1.05 0.77 -1.85; O 1.04 0.47 -2.19; O -0.27 0.15 2.45; O 0.86 2.40 0.40; O -1.98 1.67 -0.13; O -1.41 -1.28 -1.84; O 0.28 -2.66 0.26; In -0.78 1.99 1.68; O 3.29 0.45 0.05; Zn -0.44 -2.97 -1.61; O -2.96 -1.00 1.57", "imaginary_wavenumber_cm⁻¹": 186}, "end": {"hydrogen_is": "H on metal", "hydrogen": [{"nearest_O_Å": 2.276, "its_metals": "Ga at 1.54 Å (3 O)", "Bader_charge_e": -0.38}]}, "end_over_the_start_eV": {"r²SCAN": 0.5, "HSE06": 0.59, "DD-PBE0": 0.59, "HISS": 0.58, "HSE06, relaxed": 0.59}, "barrier_eV": {"r²SCAN": 1.08, "HSE06": 1.08, "DD-PBE0": 1.09, "HISS": 1.14, "HSE06, relaxed": 1.08}, "barrier's_range_across_methods": {"eV": 0.07, "percent_of_their_mean": 6}, "zero-point_change_eV": -0.06, "rates": {"100 °C": {"prefactor_THz": 130.0, "log10_of_the_rate_per_second": {"r²SCAN": -0.4, "HSE06": -0.5, "DD-PBE0": -0.6, "HISS": -1.3, "HSE06, relaxed": -0.5}, "range_in_decades": 0.9, "H's_rate_over_D's": 1.5}, "250 °C": {"prefactor_THz": 92.0, "log10_of_the_rate_per_second": {"r²SCAN": 3.6, "HSE06": 3.6, "DD-PBE0": 3.5, "HISS": 3.0, "HSE06, relaxed": 3.5}, "range_in_decades": 0.6, "H's_rate_over_D's": 1.3}, "400 °C": {"prefactor_THz": 79.0, "log10_of_the_rate_per_second": {"r²SCAN": 5.8, "HSE06": 5.8, "DD-PBE0": 5.8, "HISS": 5.3, "HSE06, relaxed": 5.8}, "range_in_decades": 0.5, "H's_rate_over_D's": 1.2}}}]}], "note_on_the_runs": "A run of rough relaxations has up to four, with the time of all and the steps of the longest.", "run_times": ["rough r²SCAN relaxations of a search, in our DFT code, 10 runs (162 atoms): 227 to 1,002 s each on 4 vCPUs (AMD EPYC, Intel Xeon).", "rough r²SCAN bands, with their saddles and descents, in our DFT code, 74 runs (162 atoms): 94 to 3,403 s each on 8 vCPUs (AMD EPYC, Intel Xeon).", "r²SCAN saddle search and single point, in our DFT code, 5 runs (162 atoms): 284 to 596 s each on 8 vCPUs (AMD EPYC, Intel Xeon).", "single points in HSE06, DD-PBE0, HISS, with the search for lower states, in our DFT code, 6 runs (162 atoms): 38 to 76 s each on one H100.", "HSE06 saddle search and single point, in our DFT code, 3 runs (162 atoms): 28 to 34 s each on one H100.", "r²SCAN relaxation and single point, in our DFT code, 4 runs (162 atoms): 249 to 559 s each on 8 vCPUs (AMD EPYC, Intel Xeon).", "HSE06 relaxation and single point, in our DFT code, 3 runs (162 atoms): 21 to 34 s each on one H100.", "the whole cell's rough r²SCAN force constants, by finite differences, in our DFT code, 4 runs (162 atoms): 174 to 224 s each on one H100.", "rough r²SCAN relaxations of a search, in our DFT code, 10 runs (162 atoms): 268 to 497 s each on 8 vCPUs (AMD EPYC, Intel Xeon).", "single points in HSE06, DD-PBE0, HISS, with the search for lower states, in our DFT code, 2 runs (162 atoms): 40 to 49 s each on one H200.", "HSE06 saddle search and single point, in our DFT code (162 atoms): 35 s on one H200.", "HSE06 relaxation and single point, in our DFT code (162 atoms): 25 s on one H200.", "the whole cell's rough r²SCAN force constants, by finite differences, in our DFT code, 2 runs (162 atoms): 199 to 209 s each on one H200."]}